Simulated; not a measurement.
{"formula": "Gd2CoGe2", "space_group": "C2/m", "property": "surface energy and work function", "of": {"face": "(0 0 1)", "termination": "Gd, with Ge at 0.26 Å beneath it as cut"}, "method": {"name": "r²SCAN on a slab", "program": "dft", "known_error": "In our r²SCAN tests on four faces of Fe and Ni, work functions were 0.25 to 1.0 eV too low, and Fe's mean surface energy matched measurement; other magnets' are untested."}, "notes": ["The slab was started in the crystal's magnetic order, and no other was tried at the face.", "The surface stress is rough: in our test on one face of a metal, it went from 0.8 to 1.9 N/m with the mesh and the thickness.", "The moments are sizes, for each element's outermost atoms, however deep those lie. Each is within a sphere whose radius is about 0.4 of its atom's shortest bond, so a change in that bond at the face changes the value by that alone.", "The slab is bare and stoichiometric. A learned potential (PET-OMat, with Tb for Gd) chose its cut and starting positions, from which r²SCAN relaxed it. A reconstruction may have been missed, and no other thickness was tried.", "The remaining notes are on the crystal's structure and ground state.", "r²SCAN puts the magnetic metals Cr, Fe and Co too low in energy beside many of their compounds, so one that has been made can seem unstable, most of all where that element is among its competing phases.", "r²SCAN can give a metal moments that are too large, or that the real one lacks, and can choose the wrong order."], "values": {"surface_energy_J_per_m2": 1.19, "work_function_eV": 2.91, "tensile_surface_stress_averaged_over_directions_N_per_m": 1.6, "outer_atoms_move_out_from_slab_middle_A": {"Gd": -0.04}, "moment_within_spheres_of_topmost_atoms_μB": {"Gd": 7.11, "Co": 1.43}, "their_moment_within_spheres_in_the_crystal_μB": {"Gd": 7.28, "Co": 1.41}}, "structure": {"cell": {"a": 10.717, "b": 4.218, "c": 10.326, "beta": 119.03}, "sites": [["Gd", "4i", 0.0038, 0, 0.3285], ["Gd", "4i", 0.1859, 0, 0.1002], ["Co", "4i", 0.2777, 0, 0.6206], ["Ge", "4i", 0.3466, 0, 0.4285], ["Ge", "4i", 0.4953, 0, 0.1285]], "relaxed_in": "r²SCAN", "starting_structure": "a calculated one from the Open Quantum Materials Database", "slab": {"atoms": 20, "thickness_A": 18.1, "surface_cell": {"a": 4.22, "b": 5.76, "gamma": 68.5}}}, "ground_state": {"method": "r²SCAN", "program": "dft", "energy_above_hull_meV_per_atom": 2, "magnetic_order": "antiferromagnetic"}, "notes_on_the_results": {"notes": ["The cut breaks 17.7 Gd–Ge (3.06 Å), 13.3 Gd–Gd (3.49 to 3.66 Å) and 4.4 Ge–Ge (2.71 Å) bonds per nm², for the two new faces together."]}, "run_times": {"this_property": ["The learned potential PET-OMat, first guess at the structure, which DFT may not use (20 atoms): 6 s on 4 vCPUs (AMD EPYC).", "The learned potential PET-OMat, screening and relaxations of candidate slabs, 3 runs (at most 96 atoms): from 45 s (1 face) to 3.9 min (12 faces) on 16 vCPUs, summing to 6.0 min.", "r²SCAN relaxation in a fixed cell, 3 runs (spin-polarised, cell with vacuum): from 2.2 min (20 atoms, 81 k-points, 6 steps) to 3.4 min (60 atoms, 18 k-points, 6 steps) on 16 vCPUs (Intel Xeon), summing to 9.0 min.", "r²SCAN single point, 6 runs (spin-polarised): from 1.8 min (40 atoms, 39 k-points, cell with vacuum) to 6.1 min (60 atoms, 39 k-points, cell with vacuum) on 16 vCPUs (Intel Xeon), summing to 21 min.", "Together these used 9.5 vCPU-hours.", "These runs were for 3 cuts of its faces together."]}}